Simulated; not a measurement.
{"reaction": "Cu(OAc)2 → Cu(OAc) + OAc", "what": "Loss of OAc from bis(acetato)copper as a radical, in the gas", "ligands": {"OAc": "acetato"}, "about": "Each species is calculated as one uncharged molecule in vacuum, in its lowest form found, whatever its form in a real solid, liquid or vapour. Molecules are chosen to fill series, and some have never been made.", "series": ["Loss of OAc from M(OAc)2 as a radical, in the gas", "Loss of X from CuX2 as a radical, in the gas"], "method": {"program": "The DFT code, in Gaussian basis sets, with all electrons and scalar relativity (X2C).", "structures": "Shapes, conformers and spins were searched with the learned potential OrbMol-v2. The lowest few of each spin were then relaxed in PBE0-D3(BJ), which also gave the harmonic vibrations. That used x2c-TZVPPall on C and H, and the energies' basis on other atoms.", "energies": "Single points on those structures, each with a search for lower electronic states, in x2c-TZVPPall (quadruple zeta from K on) with added diffuse functions, and with no counterpoise correction. Open shells are unrestricted, and so is a singlet where that lowers it. Each species has the spin that is lowest in ωB97M-V, which is the main method. ωB97M(2) is a double hybrid. Its second-order term can fail badly for a partly filled d shell, above all in the first row.", "CCSD(T)": "On restricted Hartree–Fock orbitals, in x2c-TZVPPall, plus MP2's change on going to x2c-QZVPPall with added diffuse functions. Hf to Hg instead have cc-pwCVTZ-PP and cc-pwCVQZ-PP, with core potentials. The valence is correlated, with any shells just under it, and the rest is frozen. It isn't extrapolated to a complete basis. Where CCSD(T)'s reference wasn't Hartree–Fock's lowest determinant, both runs of MP2 kept that reference, by maximum overlap. ", "thermal_terms": "An ideal gas at 1 bar, of rigid rotors with PBE0-D3(BJ)'s unscaled harmonic vibrations. The entropy of modes under about 100 cm⁻¹ is damped by Grimme's formula. Only one conformer counts, so entropies and free energies of floppy molecules are rough. All the methods share these terms, and the spin–orbit shift.", "charges_and_bond_orders": "Intrinsic charges and spin populations come from the DFT code's own form of intrinsic atomic orbitals, and bond orders are Wiberg–Mayer indices in similar orbitals.", "spin_orbit_coupling": "Only degenerate radicals' first-order lowering is counted, from their PBE0 orbitals, or for a free atom from the DFT code's built-in PBE atom."}, "check_against_measurements": "This reaction counts as unchecked, as the check had too few cases like it. On 30 measured transition metals' bond enthalpies (nearly all to F, Cl or methyl, and none of them to Zr or Hf), ωB97M-V is off by a mean of 18 kJ/mol (4.8%), and passes the marks that were set beforehand.", "check_of_the_search": "Of 139 random reactions that were searched again, with 2.5 times the effort and other random starts, 0 of 263 species and 2 of 32 saddles came out over 4 kJ/mol lower. The largest fall in a barrier was 41 kJ/mol (13%). The reaction enthalpies moved by a mean of 0.1 kJ/mol (0.04%). That leaves out 1 whose repeat hadn't ended.", "doubts": ["Some of these results are doubtful; see the notes after them."], "products_less_reactants": {"enthalpy_at_298_K_kJ_per_mol": {"ωB97M-V": 352.6, "PBE0-D3(BJ)": 350.8, "r²SCAN-D4": 371.9, "ωB97M(2)": 338.3, "CCSD(T)": 366.2}, "agreement": "The 5 values agree on its sign. They span 34 kJ/mol, or 10% of ωB97M-V's.", "its_parts_kJ_per_mol": {"ωB97M-V electronic energy": 364.2, "spin–orbit shift": 0.0, "PBE0-D3(BJ) zero-point energy": -13.1, "heating to 298 K": 1.5}, "PBE0-D3(BJ)_entropy_at_298_K_J_per_mol_K": 187, "ωB97M-V_Gibbs_energy_at_1_bar_kJ_per_mol": {"298 K": 297, "500 K": 258, "700 K": 219}, "D3(BJ)_dispersion's_part_of_PBE0's_value_kJ_per_mol": 6.1}, "the_broken_bond_in_PBE0-D3(BJ)": {"ligand": "OAc", "binds": "by 2 of its 2 possible donor atoms", "distances_Å": {"Cu–O": [1.962, 1.964]}, "sum_of_those_bonds'_orders": 0.58, "ligand's_intrinsic_charge_e": -0.62, "ligand's_Bader_charge_e": -0.6, "electronic_energy_to_part_the_unrelaxed_fragments_kJ_per_mol": 379, "their_relaxation_afterwards_kJ_per_mol": {"the rest": -7, "the ligand": -8}}, "ceilings_on_the_rate": {"method": "A rough ceiling, as no path was searched: the equilibrium constant, times the rate at which the two products would rejoin if every collision of hard spheres 5 Å across did so, and at most kT/h. A barrier to rejoining, a change of spin or the need to line up makes the real rate lower, perhaps by powers of ten. It's the forward rate alone, in the high-pressure limit, so a small molecule at a reactor's pressure can be far slower, and a surface far faster. The rates aren't checked against measurements, and an error of 10 kJ/mol changes one 8-fold at 300 °C. The methods share their entropies, whose error can be tenfold too, and isn't in the spread.", "200 °C": {"log10_of_the_rate_per_s": {"ωB97M-V": -19.2, "PBE0-D3(BJ)": -19.0, "r²SCAN-D4": -21.4, "ωB97M(2)": -17.7, "CCSD(T)": -20.7}, "spread_across_methods_in_powers_of_ten": 3.7, "in_ωB97M-V": {"set_by": "the products' parting", "ΔH_kJ_per_mol": 351, "log10_of_the_prefactor_of_exp(−ΔH/RT)_per_s": 19.5}}, "300 °C": {"log10_of_the_rate_per_s": {"ωB97M-V": -12.4, "PBE0-D3(BJ)": -12.3, "r²SCAN-D4": -14.2, "ωB97M(2)": -11.1, "CCSD(T)": -13.7}, "spread_across_methods_in_powers_of_ten": 3.1, "in_ωB97M-V": {"set_by": "the products' parting", "ΔH_kJ_per_mol": 350, "log10_of_the_prefactor_of_exp(−ΔH/RT)_per_s": 19.5}}, "400 °C": {"log10_of_the_rate_per_s": {"ωB97M-V": -7.7, "PBE0-D3(BJ)": -7.5, "r²SCAN-D4": -9.2, "ωB97M(2)": -6.6, "CCSD(T)": -8.7}, "spread_across_methods_in_powers_of_ten": 2.6, "in_ωB97M-V": {"set_by": "the products' parting", "ΔH_kJ_per_mol": 349, "log10_of_the_prefactor_of_exp(−ΔH/RT)_per_s": 19.4}}}, "species": [{"species": "Cu(OAc)2", "name": "bis(acetato)copper", "formula": "C4H6CuO4", "spin": "doublet", "⟨S²⟩_in_ωB97M-V": 0.753, "starts_relaxed": {"by the learned potential": 32, "by DFT, until clearly higher": 1}, "in_PBE0-D3(BJ)": {"bonds_to_the_centre": [{"ligand": "OAc", "count": 2, "binds": "by 2 of its 2 possible donor atoms", "distances_Å": {"Cu–O": [1.962, 1.964]}, "sum_of_those_bonds'_orders": 0.58, "ligand's_intrinsic_charge_e": -0.62}], "angles_degrees": {"O–Cu–O": [67, 113, 180]}, "centre's_charge_e": {"intrinsic": 1.23, "Bader": 1.21}, "centre's_intrinsic_spin_population": 0.66, "dipole_moment_D": 0.02, "highest_filled_level_eV": -7.61, "orbital_gap_eV": 4.89, "zero_point_energy_kJ_per_mol": 271.0, "entropy_at_298_K_J_per_mol_K": 425, "strongest_harmonic_infrared_bands_[cm⁻¹,km/mol]": [[437, 105], [718, 226], [1447, 124], [1535, 682], [1584, 452]], "atoms_Å": "Cu 0.000 0.000 0.000; O -1.865 -0.040 -0.609; C -1.462 -0.619 -1.661; C -2.409 -0.993 -2.745; O -0.220 -0.846 -1.759; H -2.634 -0.097 -3.329; H -3.343 -1.353 -2.317; H -1.966 -1.738 -3.401; O 0.221 0.848 1.758; C 1.463 0.618 1.661; C 2.405 0.990 2.750; O 1.866 0.039 0.609; H 3.398 1.173 2.346; H 2.469 0.151 3.447; H 2.035 1.856 3.293"}}, {"species": "Cu(OAc)", "name": "(acetato)copper", "formula": "C2H3CuO2", "spin": "singlet", "spins_tried": ["singlet", "triplet"], "starts_relaxed": {"by the learned potential": 30, "by DFT, until clearly higher": 10}, "in_PBE0-D3(BJ)": {"bonds_to_the_centre": [{"ligand": "OAc", "count": 1, "binds": "by 2 of its 2 possible donor atoms", "distances_Å": {"Cu–O": [2.041, 2.044]}, "sum_of_those_bonds'_orders": 0.54, "ligand's_intrinsic_charge_e": -0.69}], "angles_degrees": {"O–Cu–O": [65]}, "centre's_charge_e": {"intrinsic": 0.69, "Bader": 0.68}, "dipole_moment_D": 2.08, "highest_filled_level_eV": -6.29, "orbital_gap_eV": 3.88, "zero_point_energy_kJ_per_mol": 132.9, "entropy_at_298_K_J_per_mol_K": 326, "strongest_harmonic_infrared_bands_[cm⁻¹,km/mol]": [[704, 30], [1453, 64], [1462, 75], [1493, 114], [1580, 398]], "atoms_Å": "Cu 0.000 0.000 0.000; O 1.179 1.310 1.035; C 1.160 0.469 1.978; C 1.876 0.782 3.258; O 0.528 -0.620 1.872; H 2.196 -0.133 3.750; H 2.719 1.443 3.073; H 1.178 1.298 3.922"}}, {"species": "OAc", "name": "the neutral radical of the acetato ligand", "formula": "C2H3O2", "smiles": "CC([O])=O", "spin": "doublet", "⟨S²⟩_in_ωB97M-V": 0.757}], "notes_on_the_results": {"doubts": ["The DFT code warned of OAc in CCSD(T) (other roots, reference not lowest), so that method's value is less sure."]}, "run_times": ["search over shapes, conformers and spins, with the learned potential OrbMol-v2, 3 runs (7 to 15 atoms): 19 to 81 s each on 4 vCPUs (AMD EPYC).", "PBE0-D3(BJ) relaxations and vibrations, in the DFT code (15 atoms): 219 s on 8 vCPUs (AMD EPYC).", "single points in four functionals, with PBE0's charges and bond orders, in the DFT code (15 atoms): 188 s on 8 vCPUs (AMD EPYC).", "PBE0-D3(BJ) relaxations and vibrations, in the DFT code, 2 runs (7 to 8 atoms): 73 to 661 s each on 4 vCPUs (AMD EPYC).", "single points in four functionals, with PBE0's charges and bond orders, in the DFT code, 2 runs (7 to 8 atoms): 21 to 279 s each on 4 vCPUs (AMD EPYC).", "CCSD(T) in a triple-zeta basis, and MP2 in a quadruple-zeta one, in the DFT code (15 atoms): 43 s on one H200.", "CCSD(T) in a triple-zeta basis, and MP2 in a quadruple-zeta one, in the DFT code, 3 runs (7 to 8 atoms): 40 to 77 s each on 8 vCPUs (AMD EPYC, Intel Xeon).", "PBE0-D3(BJ) single points of the two unrelaxed fragments, in the DFT code (8 atoms): 19 s on 4 vCPUs (AMD EPYC)."]}